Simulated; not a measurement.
{"material": "amorphous SiO₂/largely crystalline HfO₂ with an oxide layer of 75% Al and 25% Ge", "family": "dipole layers between amorphous silica and largely crystalline hafnia", "design": {"dopant": "Ge", "codopant": "Al", "share": 75}, "added_cations_1e14_per_cm2": {"Al": 5.44, "Ge": 1.81}, "method": "Learned potentials made this structure. NEP89 quenched the two films, and PET-MAD relaxed them, and then, with every mass set to 25 u, melted the middle of the stack at 5000 K, held it at 3200 K for 4.5 ps, cooled it to 1400 K in 9 ps and then to 100 K, and relaxed it. r²SCAN at 500 eV (PAW, Γ point, dipole correction) then relaxed it for up to 12 steps, towards 0.12 eV/Å. Atoms tagged 0 stayed where the potentials put them, and those tagged 2 moved as one body. The undoped stacks' and crystalline oxides' values were calculated beforehand in the DFT code, with the same PAW files. A threshold shift is the vacuum step of a blank, which is the same stack with a layer of HfO₂, less this stack's.", "check_against_measurements": "This method missed its check: for six elements, differences between mean shifts were 0.32 V off, where 0.25 was allowed and predicting no change gives 0.44. That supports a large change's direction, and not its size. The other quantities are unchecked. Measured with Al alone, in other stacks: +40 mV for each 10¹⁴/cm² (Suarez-Segovia et al., IEEE Electron Device Letters), and +0.12 V for 0.56 nm of its oxide (Zheng et al., IEEE Transactions on Electron Devices, 2022). No measured shift was compared for Ge.", "limits": "There is no silicon channel, gate metal or fixed charge, and the layer was put at the interface by hand. The potentials have no explicit long-range electrostatics. PET-MAD's energies favour large dipoles more than r²SCAN's do, so it probably exaggerates differences between layers. The slab's free faces can set its gap. The melt's height is fixed by an assumed volume for each oxide, which the added thickness mostly repeats.", "note": "This is one small glass. Its step scatters from glass to glass by 0.6 to 1.2 V, depending on the layer, so only the mean of many is a prediction. A state's shares are as the DFT code divides it among the atoms, and another division would give other shares.", "zero_of_the_shifts": "The blank only adds HfO₂ to HfO₂, which should shift nothing, yet its vacuum step lies 0.26 ± 0.05 V from that of the stack with no layer, for an unknown cause. So the zero of these shifts is unsure by about that much, and those from the blank were mostly more negative than the measured ones.", "threshold_shift_of_all_cells_V": {"mean": 0.224, "standard_error": 0.083, "cells": 125, "mean_from_the_stack_with_no_layer": 0.476}, "r2SCAN": {"vacuum_step_hafnia_less_silica_eV": 0.228, "slab_gap_eV": 3.892, "highest_filled_state_shares": {"Si": 0.0, "O": 0.95, "Hf": 0.05, "Al": 0.0, "Ge": 0.0}, "lowest_empty_state_shares": {"Si": 0.16, "O": 0.54, "Hf": 0.27, "Al": 0.03, "Ge": 0.0}, "threshold_shift_V": -1.844, "largest_force_left_eV_per_angstrom": 0.09, "dopants": {"Al": {"effective_coordination_number": 3.87, "oxygen_bond_angstrom": 1.776, "share_of_its_oxygens_on_Si": 0.24, "share_of_its_oxygens_on_Hf": 0.62}, "Ge": {"effective_coordination_number": 4.47, "oxygen_bond_angstrom": 1.786, "share_of_its_oxygens_on_Si": 0.22, "share_of_its_oxygens_on_Hf": 0.56}}, "Si_O_Si_bridges": 44, "oxygens_on_one_Si": 8, "O_O_bonds": 0}, "structure_from_the_learned_potentials": {"cell_angstrom": [10.5, 10.5, 29.0], "elements": "Si O Si O O O O O O Si O O O O Si Si O Si O Si O O O O Si O Si Si O O Si O O Si Si Si O O O Si O Si O O O Si Si Si Si O O O O O O O O O O O Si Si O O Si O O Si O O O O Hf O O O O O O O O O O O Hf Hf Hf O Hf O O O O O Hf Hf O O Hf O Hf O O O Hf O O O O Hf Hf O O Hf O O O O Hf Hf O O Hf Hf O O Hf O O Hf O O O Hf Hf O O O Hf O Hf O Hf O O O O Al O O O Ge Al O Al Al O Al O O O Ge O Al O", "tags": "111010101100101011100001100001100000100110101101111001101110001000011100111121222112111212221112212122221211222122212111211211122111122112212222111111111111111111111", "positions_angstrom": [[5.272, 9.925, 13.28], [10.479, 1.132, 10.621], [2.916, 8.888, 11.671], [9.895, 1.526, 6.38], [5.683, 3.403, 12.92], [2.95, 8.216, 5.658], [4.112, 8.92, 12.737], [3.954, 6.67, 9.083], [8.379, 1.197, 12.116], [9.934, 1.665, 12.092], [7.539, 0.433, 5.611], [5.524, 9.154, 5.583], [2.225, 7.415, 11.582], [8.316, 4.594, 8.023], [8.004, 10.165, 11.772], [4.426, 3.384, 8.906], [4.358, 3.265, 19.894], [7.203, 4.646, 9.171], [1.896, 2.785, 10.602], [0.412, 2.685, 6.923], [1.203, 8.597, 7.569], [1.874, 0.763, 8.547], [1.94, 2.366, 6.506], [7.316, 6.19, 9.604], [6.548, 6.777, 10.905], [10.326, 4.081, 6.358], [7.068, 9.426, 6.053], [8.041, 10.284, 8.653], [0.317, 2.795, 8.552], [5.722, 8.038, 10.259], [0.414, 9.727, 12.955], [9.375, 7.399, 7.603], [2.1, 6.208, 7.152], [9.219, 7.242, 5.986], [4.06, 9.236, 6.312], [2.875, 1.327, 7.357], [2.284, 0.874, 17.55], [3.12, 4.274, 8.577], [8.546, 5.795, 5.661], [5.772, 3.963, 11.41], [6.672, 9.71, 12.48], [1.636, 7.568, 6.379], [7.62, 7.165, 12.018], [5.764, 4.244, 8.552], [7.207, 3.772, 10.582], [5.203, 2.22, 13.919], [8.265, 1.59, 6.488], [4.418, 8.22, 9.316], [0.873, 7.003, 10.811], [4.623, 3.194, 10.52], [7.766, 10.027, 10.191], [0.289, 7.352, 5.453], [3.415, 0.221, 6.314], [10.386, 6.317, 11.909], [3.443, 9.182, 10.179], [9.588, 9.929, 8.317], [5.544, 5.586, 11.446], [4.746, 0.949, 13.012], [9.358, 9.225, 12.274], [7.849, 1.303, 8.067], [10.303, 8.498, 8.367], [2.657, 5.803, 8.627], [1.461, 5.75, 9.863], [7.112, 9.356, 7.685], [8.732, 4.411, 6.48], [4.313, 8.902, 7.864], [8.168, 8.371, 5.452], [1.068, 1.799, 9.596], [1.679, 9.886, 11.951], [0.11, 8.071, 9.902], [4.19, 2.051, 8.003], [7.878, 3.098, 5.987], [3.914, 9.655, 18.036], [5.493, 6.353, 17.758], [7.906, 3.102, 19.813], [9.803, 9.141, 18.994], [0.734, 4.275, 23.547], [3.76, 8.166, 16.63], [4.236, 4.275, 23.548], [0.735, 9.524, 23.548], [9.487, 1.866, 21.538], [4.254, 0.682, 19.618], [0.482, 6.404, 16.298], [7.736, 9.523, 23.547], [7.881, 9.923, 18.382], [1.241, 4.261, 11.73], [5.916, 7.498, 19.431], [4.237, 9.524, 23.548], [2.676, 2.094, 19.394], [5.986, 9.841, 21.728], [5.984, 1.868, 21.538], [9.487, 9.84, 21.727], [7.637, 8.444, 19.882], [5.926, 9.122, 18.122], [0.833, 4.811, 17.374], [2.485, 8.373, 23.118], [4.232, 7.084, 23.485], [1.071, 3.355, 19.045], [9.487, 3.124, 23.12], [8.948, 7.527, 14.616], [4.236, 5.709, 22.018], [7.738, 4.274, 23.548], [7.738, 7.082, 23.488], [4.237, 1.834, 23.495], [9.23, 7.272, 19.293], [2.485, 4.593, 21.729], [4.023, 5.392, 15.668], [3.532, 3.013, 17.639], [9.487, 4.588, 21.725], [5.986, 3.123, 23.121], [9.487, 8.373, 23.119], [7.649, 5.881, 19.74], [0.736, 7.082, 23.492], [4.237, 0.462, 22.022], [2.48, 7.119, 21.534], [4.28, 5.944, 19.958], [0.737, 1.833, 23.494], [6.697, 1.087, 17.654], [4.425, 4.648, 18.357], [0.583, 10.229, 17.92], [2.488, 1.871, 21.54], [0.191, 9.356, 16.264], [9.801, 2.376, 19.419], [2.486, 3.125, 23.122], [4.481, 0.561, 16.543], [0.859, 0.904, 19.882], [2.502, 7.127, 19.431], [5.987, 4.591, 21.73], [5.987, 7.117, 21.536], [6.123, 2.074, 19.384], [0.677, 8.428, 13.827], [6.284, 7.136, 15.28], [7.547, 0.613, 19.958], [7.737, 0.459, 22.02], [0.735, 5.71, 22.018], [9.404, 4.276, 18.032], [1.652, 3.694, 15.948], [7.736, 1.832, 23.49], [0.737, 0.461, 22.021], [9.483, 1.056, 17.995], [7.738, 5.708, 22.018], [9.489, 7.116, 21.536], [5.986, 8.374, 23.118], [2.487, 9.845, 21.731], [5.573, 9.677, 14.804], [2.002, 8.866, 18.551], [0.584, 6.352, 19.706], [2.92, 4.289, 14.87], [3.852, 2.674, 14.82], [6.39, 1.807, 14.93], [7.665, 9.755, 16.206], [4.829, 6.887, 16.153], [9.102, 7.399, 12.852], [8.376, 7.499, 17.453], [0.074, 7.854, 15.437], [3.293, 1.864, 16.396], [2.37, 4.492, 13.213], [7.786, 4.453, 18.69], [6.264, 3.809, 18.098], [2.582, 5.628, 18.077], [10.197, 3.227, 12.317], [6.232, 0.384, 16.016], [4.14, 8.403, 19.689], [7.695, 7.951, 15.872], [0.107, 0.775, 13.306]]}, "structure_after_r2SCAN": {"cell_angstrom": [10.5, 10.5, 29.0], "elements": "Si O Si O O O O O O Si O O O O Si Si O Si O Si O O O O Si O Si Si O O Si O O Si Si Si O O O Si O Si O O O Si Si Si Si O O O O O O O O O O O Si Si O O Si O O Si O O O O Hf O O O O O O O O O O O Hf Hf Hf O Hf O O O O O Hf Hf O O Hf O Hf O O O Hf O O O O Hf Hf O O Hf O O O O Hf Hf O O Hf Hf O O Hf O O Hf O O O Hf Hf O O O Hf O Hf O Hf O O O O Al O O O Ge Al O Al Al O Al O O O Ge O Al O", "tags": "111010101100101011100001100001100000100110101101111001101110001000011100111121222112111212221112212122221211222122212111211211122111122112212222111111111111111111111", "positions_angstrom": [[5.197, 9.953, 13.21], [10.432, 1.127, 10.597], [2.841, 8.888, 11.636], [9.895, 1.526, 6.38], [5.672, 3.446, 12.892], [2.95, 8.216, 5.658], [4.046, 8.942, 12.67], [3.954, 6.67, 9.083], [8.312, 1.207, 12.078], [9.871, 1.653, 12.072], [7.539, 0.433, 5.611], [5.524, 9.154, 5.583], [2.186, 7.4, 11.572], [8.316, 4.594, 8.023], [7.934, 10.174, 11.748], [4.426, 3.384, 8.906], [4.228, 3.28, 19.769], [7.192, 4.681, 9.159], [1.87, 2.772, 10.601], [0.412, 2.685, 6.923], [1.203, 8.597, 7.569], [1.874, 0.763, 8.547], [1.94, 2.366, 6.506], [7.244, 6.244, 9.522], [6.523, 6.811, 10.865], [10.326, 4.081, 6.358], [7.068, 9.426, 6.053], [8.041, 10.284, 8.653], [0.317, 2.795, 8.552], [5.678, 8.083, 10.266], [0.324, 9.708, 12.905], [9.375, 7.399, 7.603], [2.1, 6.208, 7.152], [9.219, 7.242, 5.986], [4.06, 9.236, 6.312], [2.875, 1.327, 7.357], [2.166, 0.875, 17.391], [3.12, 4.274, 8.577], [8.546, 5.795, 5.661], [5.766, 4.003, 11.393], [6.604, 9.698, 12.436], [1.636, 7.568, 6.379], [7.639, 7.169, 11.931], [5.764, 4.244, 8.552], [7.216, 3.842, 10.583], [5.153, 2.236, 13.838], [8.265, 1.59, 6.488], [4.382, 8.228, 9.317], [0.853, 6.984, 10.786], [4.636, 3.193, 10.51], [7.715, 10.024, 10.168], [0.289, 7.352, 5.453], [3.415, 0.221, 6.314], [10.346, 6.268, 11.838], [3.344, 9.16, 10.13], [9.588, 9.929, 8.317], [5.519, 5.622, 11.405], [4.709, 0.98, 12.89], [9.289, 9.241, 12.204], [7.849, 1.303, 8.067], [10.303, 8.498, 8.367], [2.657, 5.803, 8.627], [1.445, 5.756, 9.818], [7.112, 9.356, 7.685], [8.732, 4.411, 6.48], [4.313, 8.902, 7.864], [8.168, 8.371, 5.452], [1.051, 1.786, 9.6], [1.603, 9.877, 11.918], [0.103, 8.074, 9.896], [4.19, 2.051, 8.003], [7.878, 3.098, 5.987], [3.806, 9.66, 17.895], [5.389, 6.355, 17.6], [7.805, 3.108, 19.654], [9.7, 9.117, 18.809], [0.623, 4.271, 23.387], [3.658, 8.173, 16.474], [4.124, 4.272, 23.387], [0.624, 9.52, 23.388], [9.376, 1.862, 21.378], [4.148, 0.686, 19.457], [0.422, 6.351, 16.131], [7.624, 9.519, 23.387], [7.782, 9.923, 18.255], [1.148, 4.262, 11.681], [5.811, 7.503, 19.286], [4.126, 9.52, 23.387], [2.57, 2.087, 19.256], [5.875, 9.837, 21.568], [5.873, 1.864, 21.378], [9.376, 9.837, 21.567], [7.536, 8.442, 19.733], [5.826, 9.117, 17.964], [0.744, 4.769, 17.242], [2.374, 8.37, 22.958], [4.121, 7.08, 23.325], [0.966, 3.34, 18.89], [9.375, 3.12, 22.96], [8.847, 7.51, 14.541], [4.125, 5.705, 21.857], [7.627, 4.27, 23.388], [7.627, 7.078, 23.328], [4.126, 1.83, 23.334], [9.124, 7.256, 19.163], [2.374, 4.589, 21.569], [3.937, 5.412, 15.503], [3.461, 2.996, 17.509], [9.375, 4.584, 21.565], [5.875, 3.12, 22.961], [9.375, 8.369, 22.958], [7.536, 5.875, 19.58], [0.625, 7.078, 23.331], [4.126, 0.458, 21.862], [2.369, 7.116, 21.374], [4.176, 5.957, 19.796], [0.625, 1.829, 23.333], [6.599, 1.104, 17.531], [4.321, 4.649, 18.224], [0.477, 10.224, 17.766], [2.376, 1.867, 21.379], [0.115, 9.359, 16.082], [9.684, 2.359, 19.27], [2.375, 3.122, 22.962], [4.376, 0.59, 16.415], [0.747, 0.892, 19.717], [2.398, 7.128, 19.276], [5.876, 4.587, 21.569], [5.876, 7.113, 21.376], [6.008, 2.091, 19.249], [0.53, 8.327, 13.678], [6.183, 7.151, 15.12], [7.449, 0.627, 19.806], [7.626, 0.455, 21.86], [0.624, 5.707, 21.858], [9.306, 4.28, 17.88], [1.591, 3.631, 15.817], [7.625, 1.828, 23.33], [0.626, 0.457, 21.861], [9.377, 1.052, 17.836], [7.627, 5.704, 21.858], [9.378, 7.112, 21.376], [5.875, 8.37, 22.957], [2.376, 9.841, 21.57], [5.459, 9.696, 14.728], [1.897, 8.87, 18.394], [0.482, 6.348, 19.528], [2.85, 4.282, 14.772], [3.79, 2.682, 14.696], [6.341, 1.794, 14.823], [7.575, 9.753, 16.081], [4.736, 6.9, 16.007], [9.101, 7.403, 12.806], [8.28, 7.455, 17.305], [-0.034, 7.817, 15.356], [3.167, 1.874, 16.26], [2.3, 4.507, 13.116], [7.688, 4.452, 18.528], [6.154, 3.818, 17.962], [2.476, 5.613, 17.924], [10.132, 3.212, 12.289], [6.138, 0.392, 15.928], [4.03, 8.41, 19.526], [7.581, 7.95, 15.764], [0.04, 0.754, 13.28]]}, "run_times": ["melt and quench of 2 cells with the learned potential PET-MAD, 64 runs (165 atoms): 2,256 to 6,742 s each on 4 vCPUs (AMD EPYC, Intel Xeon).", "r²SCAN relaxation, 128 runs (165 atoms): 96 to 715 s each on 16 vCPUs (AMD EPYC, Intel Xeon).", "HSE06 single point, 4 runs (165 atoms): 383 to 537 s each on 16 vCPUs (AMD EPYC)."]}